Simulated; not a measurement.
{"formula": "YbPtSb", "space_group": "F-43m", "property": "surface energy and work function", "of": {"face": "(1 0 0)", "termination": "half a plane of Pt, with YbSb at 1.64 Å beneath it as cut"}, "method": {"name": "r²SCAN on a slab", "program": "dft", "known_error": "In our r²SCAN tests on four faces of Fe and Ni, work functions were 0.25 to 1.0 eV too low, and Fe's mean surface energy matched measurement; other magnets' are untested."}, "notes": ["The slab was started in the crystal's magnetic order, and no other was tried at the face.", "Its f electrons can settle in other orbitals than the crystal's, which isn't checked directly. In our tests that moved a metal's surface energy by about 0.1 J/m², and made an oxide's far too high.", "The surface stress is rough: in our test on one face of a metal, it went from 0.8 to 1.9 N/m with the mesh and the thickness.", "The moments are sizes, for each element's outermost atoms, however deep those lie. Each is within a sphere whose radius is about 0.4 of its atom's shortest bond, so a change in that bond at the face changes the value by that alone.", "The cut leaves half of one plane on each side, and a face that ends in a whole plane can have very different values.", "The slab is bare and stoichiometric. A learned potential (PET-OMat) chose its cut and starting positions, from which r²SCAN relaxed it. A reconstruction may have been missed, and no other thickness was tried.", "The values leave out spin–orbit coupling.", "The remaining notes are on the crystal's structure and ground state.", "r²SCAN binds trivalent Yb too weakly, by about 0.6 eV for each Yb atom beyond its usual error, and divalent YbCl₂ by 0.4, in our tests against measurement. It also puts Yb's filled 4f levels too high, which narrows the gap of a compound of divalent Yb or closes it.", "r²SCAN can give a metal moments that are too large, or that the real one lacks, and can choose the wrong order."], "caution": "Some of these results are doubtful; see the notes after them.", "values": {"surface_energy_J_per_m2": 1.05, "work_function_eV": 4.14, "tensile_surface_stress_averaged_over_directions_N_per_m": 0.2, "outer_atoms_move_out_from_slab_middle_A": {"Pt": -0.49}, "moment_within_spheres_of_topmost_atoms_μB": {"Yb": 0.38}, "their_moment_within_spheres_in_the_crystal_μB": {"Yb": 0.51}}, "structure": {"cell": {"a": 6.568}, "sites": [["Yb", "4a", 0, 0, 0], ["Pt", "4c", 0.25, 0.25, 0.25], ["Sb", "4b", 0.5, 0.5, 0.5]], "relaxed_in": "r²SCAN", "starting_structure": "a calculated one from the Materials Project", "slab": {"atoms": 48, "thickness_A": 13.1, "surface_cell": {"a": 9.28, "b": 9.3, "gamma": 90.0}}}, "ground_state": {"method": "r²SCAN", "program": "dft", "energy_above_hull_meV_per_atom": 5, "magnetic_order": "antiferromagnetic", "kind_of_order_is_decided_in_this_method": false}, "notes_on_the_results": {"notes": ["Those differ slightly, which adds to the error of any difference between the runs, and can by itself fail a check.", "The cut breaks 9.3 Pt–Sb (2.84 Å), 9.3 Yb–Pt (2.84 to 2.85 Å) and 9.3 Yb–Sb (3.28 to 3.29 Å) bonds per nm², for the two new faces together.", "The remaining notes are on the crystal's structure and ground state.", "The crystal lies 5 meV per atom above another structure of this formula, one built by analogy with a form of CaPtSb, in space group Pnma.", "The magnetic order is undecided, since the states that were compared may fill their orbitals differently."]}, "run_times": {"this_property": ["The learned potential PET-OMat, first guess at the structure, which DFT may not use (6 atoms): 12 s on 4 vCPUs (Intel Xeon).", "The learned potential PET-OMat, screening and relaxations of candidate slabs, 3 runs (at most 96 atoms): from 25 s (1 face) to 1.7 min (8 faces) on 16 vCPUs (AMD EPYC), summing to 2.6 min.", "r²SCAN relaxation in a fixed cell, 2 runs (spin-polarised, cell with vacuum): 6.6 min (30 atoms, 25 k-points, 6 steps) and 10 min (48 atoms, 16 k-points, 5 steps) on 16 vCPUs (Intel Xeon).", "r²SCAN single point, 5 runs (spin-polarised): from 74 s (6 atoms, 1,372 k-points) to 16 min (48 atoms, 36 k-points, cell with vacuum) on 16 vCPUs (Intel Xeon), summing to 38 min.", "r²SCAN relaxation in a fixed cell, with its SCF unconverged, 2 runs (spin-polarised, cell with vacuum): 4.2 min (12 atoms, 64 k-points) and 34 min (24 atoms, 32 k-points) on 16 vCPUs (Intel Xeon).", "r²SCAN relaxation in a fixed cell (12 atoms, 64 k-points, spin-polarised, cell with vacuum, 5 steps): 18 min on 16 vCPUs (Intel Xeon).", "r²SCAN relaxation in a fixed cell (24 atoms, 32 k-points, spin-polarised, cell with vacuum, 6 steps): 2.6 h on 32 vCPUs (Intel Xeon).", "r²SCAN single point, 2 runs (spin-polarised): 17 min (12 atoms, 144 k-points, cell with vacuum) and 32 min (6 atoms, 1,296 k-points) on 16 vCPUs (Intel Xeon).", "r²SCAN single point (24 atoms, 72 k-points, spin-polarised, cell with vacuum): 2.4 h on 32 vCPUs (Intel Xeon).", "r²SCAN single point, with its SCF unconverged (24 atoms, 72 k-points, spin-polarised, cell with vacuum): 89 min on 16 vCPUs (Intel Xeon).", "Together these used 228 vCPU-hours.", "These runs were for 4 cuts of its faces together."]}}